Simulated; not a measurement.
{"formula": "PdGe", "space_group": "Pnma", "property": "relaxed structure and ground state", "method": {"name": "r²SCAN", "program": "ABINIT 10.8.3", "in_general": "The crystal is relaxed with density functional theory in ABINIT, a plane-wave PAW code, using r²SCAN, a meta-GGA functional, with spin. DFT starts from a learned potential's guess (PET-MAD or PET-OMat) where that lies near the starting structure, and from the starting structure too where the guess goes far. A few collinear magnetic orders are tried wherever a moment survives, and the relaxation keeps the starting symmetry unless such an order lowers it. All this is at 0 K, for perfectly ordered crystals, without zero-point energy, spin–orbit coupling, a Hubbard U or long-range dispersion forces. ABINIT's PAW files are the JTH set, which was made with PBE."}, "values": {"volume_Å3_per_atom": 16.28, "density_g_per_cm3": 9.13, "formation_energy_eV_per_atom": -0.403, "band_gap_eV": 0.0, "magnetic_order": "none"}, "structure": {"cell": {"a": 5.804, "b": 3.564, "c": 6.295}, "sites": [["Pd", "4c", 0.0034, 0.25, 0.1913], ["Ge", "4c", 0.186, 0.25, 0.5778]], "relaxed_in": "r²SCAN", "starting_structure": "a measured one from the Crystallography Open Database", "before_relaxation": {"space_group": "Pnma", "cell": {"a": 5.782, "b": 3.481, "c": 6.259}, "sites": [["Pd", "4c", 0.005, 0.25, 0.188], ["Ge", "4c", 0.19, 0.25, 0.575]]}}, "measured": ["Measured at an unlisted temperature: a = 5.782 Å, b = 3.481 Å and c = 6.259 Å (Zeitschrift für Metallkunde 41, 358, 1950; COD 1541126). The relaxed volume is 3.4% larger. In the measured cell, the relaxed fractional coordinates put every atom within 0.03 Å of its measured place."], "notes_on_the_results": {"notes": ["Relaxed PdGe: space group Pnma, 8 atoms in the primitive cell, 16.28 Å³ per atom, 9.13 g/cm³", "Neighbours: Pd has 6 Ge at 2.50 to 2.65 Å and 4 Pd (2 at 2.99 and 2 at 3.00 Å). Ge has 6 Pd at 2.50 to 2.65 Å and 2 Ge at 2.97 Å.", "Formation energy: −0.403 eV per atom, from fcc Pd (space group Fm-3m, ferromagnetic in r²SCAN, unlike the real metal; the moments lower it by about 10 meV per atom) and Ge (space group Fd-3m).", "Magnetism: no moments. No lower state came from starting with parallel spins.", "Band gap (r²SCAN): none, so it is a metal. Its electrons could fill whole bands, but these overlap the next by at least 1.95 eV. The density of states at the Fermi level, averaged over about 0.1 eV, is 0.26 per eV per atom."]}, "run_times": {"this_calculation": ["ABINIT, r²SCAN single point, 4 runs (8 atoms): from 2.3 min (54 k-points, spin-polarised, light settings) to 12 min (200 k-points, spin-polarised, light settings) on 16 vCPUs, summing to 22 min.", "The learned potential PET-OMat, finite-difference Hessian to precondition DFT's relaxation, 2 runs (8 atoms): 7 to 9 s each on 4 vCPUs (Intel Xeon).", "ABINIT, r²SCAN relaxation, 2 runs (8 atoms, 3 steps): 8.7 min (160 k-points) and 9.0 min (360 k-points) on 16 vCPUs (Intel Xeon).", "ABINIT, r²SCAN single point with band energies (8 atoms, 320 k-points, bands at 170 k-points): 6.5 min on 16 vCPUs (Intel Xeon).", "Together these used 12 vCPU-hours."]}}